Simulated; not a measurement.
{"film": "amorphous InGaZnO₄ of low density (4.75 g/cm³)", "defect": "an oxygen vacancy", "method": "Plane-wave PAW DFT in VASP 6.6.1, with the potentials In_d, Ga_d_GW, Zn, O and H, at 450 eV, in a periodic amorphous cell of about 72 metal atoms, made self-consistent at the one k-point (¼, ¼, ¼). Each run begins with a rough one in PBEsol, which in a charged cell gives a BRMIX warning, as it starts from neutral atoms. Every run is a single point at a structure that r²SCAN relaxed in our DFT code, in a cell that a learned potential had quenched. A defect's structure is a minimum from a search about one site. It needn't be the lowest there, nor its charge the stable one. The cell has one defect for about 100 O, and a uniform background cancels any charge. Its O are matched to the perfect film's by the least movement, which also names any vacant site, and a distance from the defect is from the nearest of that site and its H. r²SCAN and LAK are meta-GGAs, and HSE06 is a screened hybrid. A hyperfine coupling, as ESR or ENDOR sees it, is between the cell's one unpaired electron and a nucleus, with the atoms at rest, scalar relativity and no spin–orbit coupling. It has an isotropic (Fermi contact) part and a dipolar one, and its principal values include both. The core's polarisation is included for O, and left out for the metals. The nuclear g-factors are 5.586 for ¹H, −0.758 for ¹⁷O, 1.231 for ¹¹⁵In, 1.344 for ⁶⁹Ga and 0.350 for ⁶⁷Zn, from PySCF's table. An atom's spin is that within its own sphere, so the atoms' spins add up to less than one, and H's small sphere holds only about 37% of a neutral H atom's. The spread is the share of the atoms over which the spin lies, by the participation ratio of their spins' sizes. The pattern's standard deviation is that in field of all the ESR lines together, resolved splittings included, from the couplings of all the cell's In, Ga and H, taken as those isotopes, over all directions, at a g of 2 and in a much greater field. It isn't one line's width, and where one nucleus gives most of it, ESR may see separate lines. In, Ga and Zn count as bonded to O within 2.65, 2.35 and 2.5 Å, and to H within 2.45, 2.2 and 2.25, and H to O within 1.3.", "film's_making": "The film is modelled by 8 cubic, periodic and stoichiometric cells of 168 atoms, with no surface and no hydrogen of their own. A learned potential cooled each from a melt, at 10 K/ps from 1,900 to 700 K, in a swollen box that it then released, which left it less dense, with wider voids. r²SCAN relaxed the cells to zero pressure, though a cube keeps a shear stress of about 1 GPa, and aged them: it put a vacancy (neutral, and +2) or a proton at each O, or a hydride beside each metal atom, relaxed, undid that and relaxed again, and kept any form that was over 0.04 eV lower with no O–O or metal–metal bond. A wider search can still find lower ones. A sputtered or ALD film isn't made so, and its structure may differ.", "known_errors": "Such a form is almost never the stable one, and many sites have none. Of about 2,100, 99% lay over the mean of the two neighbouring charges in HSE06, and a neutral H atom by 1.7 to 3.2 eV. In eight small radicals in r²SCAN, each element's largest principal values were on average within 3% of those of PySCF with all electrons. In another, whose spin lies in a p orbital of O, r²SCAN's isotropic part there was 50% too large, and HSE06's 4%. At a Zn with spin in its d shell, the core's term that is left out can exceed the isotropic coupling. In six defects' cells in r²SCAN, four k-points moved the largest isotropic coupling by at most 3%, though in three the gap closed, so a larger cell, which wasn't tried, might not hold the electron so. LAK's and HSE06's values are at r²SCAN's structure, and would differ at their own. No second code has repeated a film.", "lab_check": "Against the largest principal values at ten nuclei, of interstitial Zn in ZnSe, H in CaF₂, muonium in MgO and the radicals ZnH, GaO and InO, HSE06's median miss was 5%, with eight within 30%, which passes our bars of 15% and three quarters. r²SCAN's was 5%, and LAK's 6%. But the only Ga and In among them, in GaO and InO, were 46 and 68% too small in HSE06, 30 and 44% in r²SCAN, and 10 and 12% in LAK. We found no measured coupling of a vacancy, or in a film.", "series": "Hyperfine couplings: oxygen vacancies in amorphous InGaZnO₄ of low density (4.75 g/cm³)", "cell": {"name": "cell 7, site 130", "atoms_with_no_defect": "In24 Ga24 Zn24 O96", "side_Å": 13.74, "film's_density_g/cm³": 4.75}, "charge": "+1", "metals_about_the_vacant_site_in_the_perfect_film": "In2Ga", "about_this_form": ["A wider search in r²SCAN has since found a lower form at this site and charge."], "electrons": "one more than O²⁻, OH⁻, H⁻ and H₂ need", "spin's_spread": {"r²SCAN": 0.056, "LAK": 0.055, "HSE06": 0.048}, "atom_with_the_most_spin_in_its_sphere": {"r²SCAN": "In 20", "LAK": "In 20", "HSE06": "In 20"}, "nuclei,_which_are_any_H_and_the_atoms_with_the_most_spin_or_contact_density": [{"nucleus": "¹¹⁵In of atom 20", "neighbours": "O at 2.06, 2.07 and 2.07 Å; nearest metal Ga at 3.05 Å", "from_the_defect_Å": 1.63, "in_the_perfect_film": "O at 2.10, 2.11, 2.12, 2.14 and 2.15 Å; nearest metal In at 3.09 Å", "moved_from_there_Å": 0.67, "spin_in_s,_p_and_d": {"r²SCAN": "0.063 0.079 0.011", "LAK": "0.064 0.086 0.008", "HSE06": "0.073 0.081 0.012"}, "isotropic_coupling_MHz": {"r²SCAN": 1865, "LAK": 1823, "HSE06": 1972}, "principal_values_MHz": {"r²SCAN": [1774, 1783, 2039], "LAK": [1728, 1735, 2006], "HSE06": [1874, 1881, 2161]}}, {"nucleus": "⁶⁹Ga of atom 39", "neighbours": "O at 1.79, 1.80 and 1.84 Å; nearest metal Zn at 2.85 Å", "from_the_defect_Å": 1.9, "in_the_perfect_film": "O at 1.81, 1.82, 1.87 and 1.89 Å; nearest metal Zn at 2.87 Å", "moved_from_there_Å": 0.09, "spin_in_s,_p_and_d": {"r²SCAN": "0.021 0.054 0.016", "LAK": "0.021 0.052 0.016", "HSE06": "0.022 0.058 0.017"}, "isotropic_coupling_MHz": {"r²SCAN": 381, "LAK": 374, "HSE06": 386}, "principal_values_MHz": {"r²SCAN": [337, 339, 467], "LAK": [327, 329, 468], "HSE06": [339, 342, 476]}}, {"nucleus": "¹⁷O of atom 85", "neighbours_(and_how_many_O_each_metal_has)": "Ga at 1.79 Å (3 O), Zn at 1.87 Å (3 O), In at 2.18 Å (5 O)", "from_the_defect_Å": 3.29, "in_the_perfect_film": "Ga at 1.81 Å (4 O), Zn at 1.86 Å (3 O), In at 2.15 Å (5 O)", "moved_from_there_Å": 0.12, "spin_in_s,_p_and_d": {"r²SCAN": "0.003 0.056 0.000", "LAK": "0.003 0.059 0.000", "HSE06": "0.003 0.051 0.000"}, "isotropic_coupling_MHz": {"r²SCAN": -24.0, "LAK": -26.5, "HSE06": -22.3}, "principal_values_MHz": {"r²SCAN": [-12.4, -13.0, -46.5], "LAK": [-15.1, -15.6, -48.8], "HSE06": [-11.5, -12.0, -43.3]}}, {"nucleus": "¹⁷O of atom 87", "neighbours_(and_how_many_O_each_metal_has)": "Ga at 1.84 Å (3 O), Ga at 1.85 Å (4 O), Ga at 1.95 Å (4 O)", "from_the_defect_Å": 2.67, "in_the_perfect_film": "Ga at 1.84 Å (4 O), Ga at 1.89 Å (4 O), Ga at 1.92 Å (4 O)", "moved_from_there_Å": 0.27, "spin_in_s,_p_and_d": {"r²SCAN": "0.003 0.051 0.000", "LAK": "0.004 0.054 0.000", "HSE06": "0.003 0.048 0.000"}, "isotropic_coupling_MHz": {"r²SCAN": -27.8, "LAK": -30.6, "HSE06": -26.8}, "principal_values_MHz": {"r²SCAN": [-17.1, -17.5, -48.8], "LAK": [-19.9, -20.4, -51.4], "HSE06": [-16.5, -17.0, -46.9]}}, {"nucleus": "¹¹⁵In of atom 2", "neighbours": "O at 2.04, 2.06, 2.10 and 2.10 Å; nearest metal Zn at 3.03 Å", "from_the_defect_Å": 4.46, "in_the_perfect_film": "O at 2.08, 2.09, 2.09, 2.21 and 2.26 Å; nearest metal Zn at 3.04 Å", "moved_from_there_Å": 1.31, "spin_in_s,_p_and_d": {"r²SCAN": "0.003 0.003 0.001", "LAK": "0.003 0.004 0.001", "HSE06": "0.003 0.003 0.001"}, "isotropic_coupling_MHz": {"r²SCAN": 94, "LAK": 80, "HSE06": 83}, "principal_values_MHz": {"r²SCAN": [89, 90, 102], "LAK": [75, 76, 88], "HSE06": [79, 80, 92]}}, {"nucleus": "⁶⁷Zn of atom 61", "neighbours": "O at 1.93, 1.95, 2.01 and 2.03 Å; nearest metal Zn at 2.81 Å", "from_the_defect_Å": 2.49, "in_the_perfect_film": "O at 1.94, 1.94, 2.00 and 2.04 Å; nearest metal Zn at 2.65 Å", "moved_from_there_Å": 0.37, "spin_in_s,_p_and_d": {"r²SCAN": "-0.003 -0.003 0.013", "LAK": "-0.004 -0.003 0.013", "HSE06": "-0.003 -0.002 0.009"}, "isotropic_coupling_MHz": {"r²SCAN": -14.1, "LAK": -15.1, "HSE06": -12.5}, "principal_values_MHz": {"r²SCAN": [-11.6, -14.0, -16.7], "LAK": [-12.7, -15.1, -17.6], "HSE06": [-10.6, -12.5, -14.4]}}], "ESR_pattern's_standard_deviation_mT": {"whole": {"r²SCAN": 192.7, "LAK": 188.4, "HSE06": 203.6}, "without_the_nucleus_that_adds_most": {"r²SCAN": 18.5, "LAK": 17.7, "HSE06": 18.2}}, "run_times": ["r²SCAN single point with spin, and hyperfine couplings, in VASP (167 atoms): 2,856 s on 16 vCPUs (AMD EPYC).", "LAK single point with spin, and hyperfine couplings, in VASP (167 atoms): 1,986 s on 16 vCPUs (Intel Xeon).", "HSE06 single point with spin, and hyperfine couplings, in VASP (167 atoms): 3,106 s on 32 vCPUs (AMD EPYC)."]}